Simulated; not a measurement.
{"material": "amorphous Tb₀.₇Zr₀.₃O₁.₆₅ on GaAs", "family": "amorphous insulators on silicon, germanium and other cubic channels", "design": {"channel": "GaAs", "host": "Tb", "guest": "Zr", "share": 0.3, "nitrogen": 0}, "what": "one cell of amorphous Tb₀.₇Zr₀.₃O₁.₆₅", "formula": "Tb26Zr11O61", "method": "Quenched from the melt with the learned potential PET-MAD, which also gave the vibrations, and relaxed with its cell in r²SCAN (our DFT code). The gap with vibrations is from one snapshot, so its difference from the gap at rest is noisy. A gap is at Γ. It passes over one filled level for every 20 anions, and up to as many empty ones that are spread over fewer than ten atoms. The optical permittivity is from r²SCAN in VASP.", "check_against_measurements": {"summary": "This method failed its check, against internal photoemission from one group on 12 channels and photoemission from seven groups on silicon. Between channels, a change in the insulator's conduction edge over the channel's valence edge was 0.68 eV off (root mean square), where 0.5 was allowed and predicting no change gives 0.70. A change of insulator was 0.69 eV off for electrons, against 0.64, and 0.87 for holes, against 0.92. Without silica, both were about twice as far off as predicting no change. Against internal photoemission, the conduction edges of insulators other than silica lay 0.5 eV too low on silicon, on average, and 0.5 eV too high on germanium. Barriers for holes were 0.7 eV too high on average, and Al₂O₃'s and HfO₂'s on silicon 0.9 to 2.3 eV too high. Nine of the alloy channels weren't compared, SiGe among them. The channel's gap, which the barrier for electrons subtracts, is unchecked, as are the density, the permittivity and the bonds.", "properties": {}}, "known_limit": "Where our DFT code holds a lanthanide's 4f shell in the core, it uses pslibrary's PAW files with an added f projector. That projector was set by agreement with VASP, so a repeat in VASP isn't wholly independent.", "caveats": ["The learned potential treated Tb as Y. DFT has Tb with its 4f shell in the core, so the edges leave out any 4f levels.", "By our own rule, a cell is partly crystallised if its cations' strongest Bragg peak is over half a perfect crystal's. Glassy ones have 0.15 to 0.4 of it, and some lie between.", "The hybrid's gaps of these glasses can miss those of real films by about 2 eV either way. Silica's is 9.9 eV against a measured 8.9 (Afanas'ev and Stesmans, 2000)."], "quench_ps": 13.8, "partly_crystallised": false, "density_g_cm3": 7.522, "optical_permittivity_zz": 4.269, "gap_ev": {"r2scan": 4.148, "hse06": 5.177, "dielectric_dependent_pbe0": 5.788, "dielectric_dependent_pbe0_with_vibrations": 5.458}, "cations": {"Tb": {"anions_around": 6.885, "median_bond_angstrom": 2.328}, "Zr": {"anions_around": 6.364, "median_bond_angstrom": 2.118}}, "largest_force_left_ev_angstrom": 0.025, "structure_from_learned_potential": {"lattice_angstrom": [[10.99, 0.0, 0.0], [0.0, 10.99, 0.0], [0.0, 0.0, 10.99]], "sites_fractional": [["Tb", 0.056, 0.1544, 0.2053], ["O", 0.5967, 0.533, 0.4906], ["O", 0.6242, 0.0368, 0.6265], ["Zr", 0.3734, 0.5217, 0.8184], ["Tb", 0.5762, 0.0512, 0.9469], ["Tb", 0.5628, 0.7573, 0.4597], ["Zr", 0.0703, 0.8047, 0.0529], ["Tb", 0.8058, 0.0708, 0.7033], ["O", 0.0916, 0.7393, 0.7086], ["O", 0.4881, 0.2069, 0.8236], ["O", 0.5788, 0.4292, 0.2629], ["Tb", 0.1946, 0.4538, 0.515], ["O", 0.2561, 0.1526, 0.8576], ["O", 0.6941, 0.5551, 0.8848], ["O", 0.983, 0.0798, 0.8133], ["Zr", 0.349, 0.252, 0.9888], ["Tb", 0.8995, 0.8671, 0.2945], ["O", 0.852, 0.2598, 0.2132], ["Tb", 0.2017, 0.7443, 0.3351], ["Zr", 0.4304, 0.5411, 0.319], ["O", 0.0625, 0.847, 0.4331], ["O", 0.1147, 0.3102, 0.3698], ["O", 0.4675, 0.4257, 0.952], ["O", 0.949, 0.871, 0.9211], ["Zr", 0.5383, 0.0389, 0.4489], ["Tb", 0.9401, 0.7289, 0.5637], ["O", 0.1888, 0.8617, 0.916], ["O", 0.6505, 0.202, 0.4197], ["Tb", 0.8458, 0.2267, 0.4045], ["Tb", 0.3701, 0.0764, 0.7119], ["Tb", 0.0059, 0.5245, 0.2945], ["O", 0.3331, 0.3598, 0.1566], ["Zr", 0.241, 0.5022, 0.0958], ["O", 0.853, 0.4279, 0.4514], ["Tb", 0.6353, 0.2296, 0.1947], ["Tb", 0.2932, 0.7556, 0.6381], ["O", 0.2546, 0.1432, 0.1253], ["Tb", 0.0719, 0.5645, 0.8166], ["O", 0.5041, 0.1977, 0.0549], ["O", 0.4407, 0.8937, 0.3347], ["Tb", 0.6753, 0.5617, 0.6891], ["O", 0.0808, 0.6032, 0.4689], ["O", 0.9373, 0.9247, 0.6336], ["O", 0.984, 0.6503, 0.9683], ["O", 0.6933, 0.7426, 0.618], ["Zr", 0.6243, 0.3285, 0.8596], ["Tb", 0.5405, 0.332, 0.5429], ["O", 0.9398, 0.3936, 0.8431], ["O", 0.7184, 0.3535, 0.6855], ["O", 0.4485, 0.8861, 0.5779], ["O", 0.4162, 0.1676, 0.5343], ["O", 0.4058, 0.6008, 0.1441], ["Tb", 0.3061, 0.246, 0.3254], ["O", 0.5043, 0.4387, 0.7158], ["Tb", 0.0839, 0.2472, 0.8466], ["Tb", 0.7906, 0.7388, 0.9504], ["O", 0.2288, 0.3954, 0.9164], ["O", 0.0079, 0.9648, 0.1369], ["O", 0.2306, 0.5469, 0.2862], ["O", 0.4662, 0.1241, 0.2894], ["O", 0.6893, 0.3579, 0.0318], ["O", 0.3663, 0.6699, 0.4532], ["O", 0.9133, 0.2001, 0.5912], ["O", 0.7332, 0.1725, 0.8714], ["O", 0.7243, 0.9239, 0.8577], ["Tb", 0.5927, 0.5405, 0.0731], ["O", 0.2105, 0.0596, 0.3459], ["Tb", 0.6153, 0.8619, 0.1833], ["Tb", 0.8683, 0.042, 0.9972], ["O", 0.5909, 0.6663, 0.2839], ["Tb", 0.5832, 0.8605, 0.7296], ["O", 0.9434, 0.0609, 0.3576], ["Tb", 0.3787, 0.7935, 0.9752], ["O", 0.8039, 0.8162, 0.1286], ["O", 0.5868, 0.7393, 0.0163], ["O", 0.0409, 0.7131, 0.2177], ["Zr", 0.9052, 0.3842, 0.6498], ["O", 0.835, 0.6856, 0.3914], ["O", 0.4369, 0.6953, 0.7764], ["Zr", 0.729, 0.5398, 0.3484], ["O", 0.2571, 0.6225, 0.9468], ["O", 0.6744, 0.9184, 0.3789], ["O", 0.4597, 0.9446, 0.083], ["O", 0.8887, 0.5685, 0.6776], ["O", 0.9929, 0.2079, 0.0225], ["O", 0.0683, 0.447, 0.1237], ["O", 0.6979, 0.0476, 0.1125], ["Tb", 0.0773, 0.0296, 0.5], ["O", 0.0888, 0.3694, 0.6625], ["O", 0.2526, 0.5529, 0.6852], ["Tb", 0.8881, 0.3853, 0.0473], ["O", 0.2453, 0.8343, 0.1544], ["O", 0.378, 0.3993, 0.4365], ["Zr", 0.069, 0.9157, 0.7818], ["O", 0.205, 0.9635, 0.6545], ["O", 0.4414, 0.9414, 0.8401], ["Zr", 0.3382, 0.9916, 0.212], ["O", 0.8156, 0.5221, 0.1891]]}, "structure_after_r2scan": {"lattice_angstrom": [[10.835, -0.072, 0.128], [-0.072, 11.232, 0.293], [0.128, 0.293, 11.096]], "sites_fractional": [["Tb", 0.0559, 0.1439, 0.2029], ["O", 0.5907, 0.5193, 0.4892], ["O", 0.6411, 0.0319, 0.6148], ["Zr", 0.3731, 0.5288, 0.8309], ["Tb", 0.5778, 0.0469, 0.9344], ["Tb", 0.54, 0.7481, 0.4562], ["Zr", 0.0724, 0.8081, 0.0499], ["Tb", 0.8098, 0.0837, 0.7063], ["O", 0.0775, 0.7479, 0.7064], ["O", 0.522, 0.2059, 0.7646], ["O", 0.5779, 0.4187, 0.2586], ["Tb", 0.2179, 0.4942, 0.5309], ["O", 0.2776, 0.1765, 0.8633], ["O", 0.6975, 0.5744, 0.8844], ["O", 0.993, 0.087, 0.8104], ["Zr", 0.3407, 0.2618, 0.0105], ["Tb", 0.8979, 0.8672, 0.291], ["O", 0.8476, 0.2487, 0.2039], ["Tb", 0.2104, 0.755, 0.34], ["Zr", 0.4352, 0.5174, 0.3121], ["O", 0.0555, 0.8474, 0.4323], ["O", 0.1043, 0.2317, 0.3777], ["O", 0.4686, 0.4253, 0.9564], ["O", 0.9487, 0.8808, 0.9251], ["Zr", 0.5536, 0.0403, 0.4528], ["Tb", 0.9294, 0.737, 0.5626], ["O", 0.1902, 0.8541, 0.8984], ["O", 0.6544, 0.2024, 0.419], ["Tb", 0.8574, 0.2308, 0.3999], ["Tb", 0.3661, 0.0813, 0.7137], ["Tb", 0.9984, 0.5493, 0.3013], ["O", 0.3319, 0.3583, 0.1797], ["Zr", 0.2387, 0.5021, 0.1087], ["O", 0.8599, 0.4293, 0.4461], ["Tb", 0.639, 0.2215, 0.1836], ["Tb", 0.2893, 0.7711, 0.6568], ["O", 0.2577, 0.1432, 0.1343], ["Tb", 0.0592, 0.5749, 0.8212], ["O", 0.5142, 0.2083, 0.0159], ["O", 0.4171, 0.8506, 0.3129], ["Tb", 0.6725, 0.5628, 0.6927], ["O", 0.0722, 0.6087, 0.4744], ["O", 0.9312, 0.9341, 0.6358], ["O", 0.9818, 0.6585, 0.9764], ["O", 0.6911, 0.7394, 0.6042], ["Zr", 0.6218, 0.3218, 0.8619], ["Tb", 0.54, 0.3205, 0.5665], ["O", 0.9492, 0.4011, 0.845], ["O", 0.7227, 0.3646, 0.6918], ["O", 0.4526, 0.891, 0.5685], ["O", 0.4145, 0.1578, 0.5258], ["O", 0.4103, 0.5876, 0.1427], ["Tb", 0.3078, 0.2252, 0.3484], ["O", 0.4955, 0.446, 0.7217], ["Tb", 0.0911, 0.2562, 0.84], ["Tb", 0.7885, 0.7481, 0.9527], ["O", 0.2262, 0.3981, 0.939], ["O", 0.0104, 0.9645, 0.1345], ["O", 0.2315, 0.5516, 0.2988], ["O", 0.4712, 0.1054, 0.2837], ["O", 0.6953, 0.3589, 0.0276], ["O", 0.3422, 0.6693, 0.4891], ["O", 0.91, 0.2161, 0.5917], ["O", 0.7421, 0.1748, 0.8756], ["O", 0.7245, 0.9273, 0.8505], ["Tb", 0.6016, 0.5368, 0.0697], ["O", 0.2197, 0.0226, 0.3449], ["Tb", 0.6084, 0.8557, 0.1806], ["Tb", 0.8733, 0.05, 0.996], ["O", 0.5841, 0.6553, 0.2867], ["Tb", 0.5923, 0.8609, 0.7177], ["O", 0.9272, 0.0517, 0.3569], ["Tb", 0.38, 0.793, 0.9753], ["O", 0.8012, 0.8171, 0.1288], ["O", 0.5845, 0.7405, 0.0202], ["O", 0.0426, 0.725, 0.2204], ["Zr", 0.9116, 0.3945, 0.6382], ["O", 0.8344, 0.6788, 0.3851], ["O", 0.4418, 0.6976, 0.7814], ["Zr", 0.7237, 0.5387, 0.3492], ["O", 0.2563, 0.6223, 0.9592], ["O", 0.656, 0.9094, 0.3737], ["O", 0.461, 0.9468, 0.0729], ["O", 0.8868, 0.5704, 0.6758], ["O", 0.0019, 0.2119, 0.019], ["O", 0.0648, 0.4483, 0.1473], ["O", 0.6936, 0.0446, 0.1045], ["Tb", 0.0759, 0.032, 0.4894], ["O", 0.0955, 0.3764, 0.6539], ["O", 0.2423, 0.5681, 0.7102], ["Tb", 0.8963, 0.3867, 0.0508], ["O", 0.2439, 0.8362, 0.1387], ["O", 0.3729, 0.389, 0.4465], ["Zr", 0.0597, 0.919, 0.7754], ["O", 0.2022, 0.9721, 0.6537], ["O", 0.443, 0.9393, 0.8283], ["Zr", 0.3402, 0.9833, 0.2086], ["O", 0.8068, 0.521, 0.187]]}, "run_times": ["r²SCAN and HSE06 on the channel's crystal in our DFT code (8 atoms): 46 s on 16 vCPUs (Intel Xeon).", "melt, quench and vibrations of the glass with PET-MAD, 6 runs (98 atoms): 1,712 to 2,643 s each on 4 vCPUs (AMD EPYC).", "r²SCAN relaxation of the glass in our DFT code, 6 runs (98 atoms): 150 to 511 s each on 16 vCPUs (AMD EPYC, Intel Xeon).", "levels of the glass in our DFT code, once with HSE06 and twice with dielectric-dependent PBE0, 6 runs (98 atoms): 192 to 451 s each on 16 vCPUs (AMD EPYC, Intel Xeon).", "melt and quench of the insulator on the channel with PET-MAD, 10 runs (222 atoms): 500 to 1,130 s each on 16 vCPUs (AMD EPYC, Intel Xeon).", "r²SCAN relaxation of the stack in our DFT code, 10 runs (222 atoms): 287 to 617 s each on 16 vCPUs (AMD EPYC, Intel Xeon)."]}